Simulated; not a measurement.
{"formula": "C20H40Cl2CoN8O6", "space_group": "P-1", "property": "band gap", "method": {"name": "HSE06, without phonons or spin–orbit coupling", "program": "dft", "known_error": "In our tests on 44 magnetic insulators of 3d metals, HSE06 missed the measured gap, mostly an edge of absorption, by 0.7 eV on average, and was usually too wide."}, "notes": ["Excitations within a partly filled d shell can absorb light far below this gap.", "Coordinates of k are in the reciprocal axes of the conventional cell.", "The remaining notes are on the crystal's structure and ground state.", "r²SCAN+rVV10 can choose the wrong magnetic order, or give one to a crystal that really has none."], "caution": "The crystal's structure or ground state is in some doubt; see the notes after the results.", "structure": {"cell": {"a": 7.763, "b": 9.813, "c": 10.168, "alpha": 115.2, "beta": 90.61, "gamma": 95.24}, "sites": [["N", "2i", 0.0724, 0.033, 0.2123], ["N", "2i", 0.1773, 0.9941, 0.394], ["N", "2i", 0.2362, 0.9199, 0.9133], ["N", "2i", 0.4273, 0.7667, 0.7919], ["H", "2i", 0.0172, 0.4516, 0.7614], ["H", "2i", 0.0442, 0.2693, 0.3366], ["H", "2i", 0.085, 0.3233, 0.1281], ["H", "2i", 0.1391, 0.2552, 0.9678], ["H", "2i", 0.1427, 0.8146, 0.1797], ["H", "2i", 0.1819, 0.5525, 0.2303], ["H", "2i", 0.1774, 0.2185, 0.5644], ["H", "2i", 0.2128, 0.6872, 0.879], ["H", "2i", 0.197, 0.8004, 0.4241], ["H", "2i", 0.2251, 0.9714, 0.5843], ["H", "2i", 0.3161, 0.5454, 0.0433], ["H", "2i", 0.3203, 0.5573, 0.524], ["H", "2i", 0.3575, 0.1175, 0.8968], ["H", "2i", 0.3571, 0.352, 0.2682], ["H", "2i", 0.4035, 0.0763, 0.2535], ["H", "2i", 0.4655, 0.6312, 0.1592], ["H", "2i", 0.4507, 0.5428, 0.7442], ["H", "2i", 0.4815, 0.8786, 0.3422], ["H", "2i", 0.5128, 0.6606, 0.5124], ["H", "2i", 0.4981, 0.8431, 0.4963], ["Co", "1a", 0, 0, 0], ["C", "2i", 0.0847, 0.1669, 0.3364], ["C", "2i", 0.1294, 0.9313, 0.2507], ["C", "2i", 0.1505, 0.1446, 0.4502], ["C", "2i", 0.2572, 0.917, 0.4704], ["C", "2i", 0.2807, 0.7804, 0.8647], ["C", "2i", 0.3601, 0.999, 0.8697], ["C", "2i", 0.4525, 0.9217, 0.4572], ["C", "2i", 0.4612, 0.5729, 0.5451], ["C", "2i", 0.4791, 0.905, 0.7942], ["C", "2i", 0.503, 0.6269, 0.7074], ["O", "2i", 0.0819, 0.5057, 0.2605], ["O", "2i", 0.0995, 0.2263, 0.0441], ["O", "2i", 0.34, 0.622, 0.1436], ["Cl", "2i", 0.243, 0.3645, 0.8322]], "relaxed_in": "r²SCAN+rVV10", "starting_structure": "a measured one from the Crystallography Open Database"}, "values": {"band_gap_eV": 4.6, "gap_type": "direct", "valence_top_at": "zone-boundary point k = (0, 0.5, 0)", "conduction_bottom_at": "zone-boundary point k = (0, 0.5, 0)", "least_direct_gap_eV": 4.6}, "ground_state": {"method": "r²SCAN+rVV10", "program": "dft", "energy_above_hull_meV_per_atom": 134, "band_gap_eV": 1.78, "magnetic_order": "ferromagnetic", "kind_of_order_is_decided_in_this_method": false}, "notes_on_the_results": {"notes": ["Both edges belong to the minority spin.", "The valence bands are as high at Γ, to within 0.01 eV.", "The remaining notes are on the crystal's structure and ground state.", "Its volume ends 5% smaller than in the measured structure from which it began. The calculation leaves out thermal and zero-point expansion.", "The magnetic order is undecided, since the lowest states are too close to rank with confidence. The spins lie 7.8 Å or more apart and hardly couple, so they would be paramagnetic at all but the lowest temperatures.", "With one of its ions in another spin state, the crystal lies lower than in the state to which the values belong."]}, "run_times": {"this_property": ["HSE06 single point with band energies (77 atoms, 12 k-points, bands at 6 k-points, spin-polarised): 1.8 min on 32 vCPUs (AMD EPYC)."]}}